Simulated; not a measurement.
{"formula": "Mg3AgGa4", "space_group": "Immm", "property": "optical response and colour of a metal", "method": {"name": "r²SCAN", "program": "dft", "known_error": "In our tests on 21 metals, its reflectance near 633 nm missed the measured one by 4 percentage points in the median, but by 19 to 28 in copper, TiN and AuAl₂, and in an earlier test by 38 in VN."}, "notes": ["The spectrum is that of independent particles, without local fields or spin–orbit coupling. The free electrons' damping isn't calculated, but taken as 0.1 eV. The transitions between bands are smeared by 0.1 eV, and their lifetimes, which would smooth peaks and dips, are left out.", "A reflectance is a flat surface's at normal incidence, and the colour is that of its mirror reflection in daylight. They and ε are means over polarisations. The film is free-standing and has that mean ε, and the sunlight is AM1.5G. The sphere is far smaller than the wavelength, and a value for a range is a mean over photon energy.", "The lowest plasmon is taken as the first energy at which ε₁ rises through zero with an ε₂ under 2, or under 5 if that zero is sharp. The strongest peak of energy loss can lie far higher. Over 8 eV ε₁ often grazes zero, so the plasmon can be many eV wide, and another zero could have counted. Its energy hasn't been tested against measurement."], "structure": {"cell": {"a": 3.11, "b": 5.463, "c": 17.722}, "sites": [["Mg", "2a", 0, 0, 0], ["Mg", "4j", 0.5, 0, 0.2653], ["Ag", "2c", 0.5, 0.5, 0], ["Ga", "8l", 0, 0.2589, 0.3753]], "relaxed_in": "r²SCAN", "starting_structure": "a calculated one from the Alexandria database"}, "values": {"unscreened_plasma_energy_of_free_electrons_eV": 7.39, "least_unscreened_plasma_energy_over_polarisations_eV": 5.1, "polarisation_of_plasmon_and_onset": "along a", "lowest_plasmon_eV": 12.45, "interband_onset_eV": null, "reflectance_percent": {"450 nm": 77, "550 nm": 75, "633 nm": 78, "650 nm": 78}, "permittivity_at_633_nm": {"ε1": -20, "ε2": 25}, "interband_ε2": {"0.5 eV": 114, "0.75 eV": 81, "1 eV": 45, "1.25 eV": 32, "1.5 eV": 27, "2 eV": 23, "3 eV": 9.3, "5 eV": 2.5}, "plasmonic_quality_−ε1/ε2_at_633_nm": 0.79, "colour_CIELAB": {"L*": 90, "a*": 2, "b*": -1, "C*": 2}, "sunlight_absorbed_by_an_opaque_piece_percent": 20, "daylight_through_a_10_nm_film_percent": 16, "width_of_hyperbolic_range_eV": 0.0, "absorption_of_a_small_sphere_in_water_um2_per_um3": {"400 to 700 nm": 8.9, "700 to 1350 nm": 2.0}, "mean_interband_ε2_from_800_to_2500_nm": 56}, "ground_state": {"method": "r²SCAN", "program": "dft", "energy_above_hull_meV_per_atom": 97, "magnetic_order": "none"}, "notes_on_the_results": {"notes": ["The free electrons' plasma energy is 7.39 eV (8.4 along a, 8.2 along b and 5.1 along c). The plasmon is given for light polarised along a, where the crystal conducts best. With the transitions between bands, the lowest plasmon lies at 12.45 eV, where that polarisation's ε₁ rises through zero and ε₂, with the free electrons' part, is 0.39.", "For light polarised along a, the ε₂ of the transitions between bands is already over 1 at 0.3 eV, the lowest energy that is looked at, so no onset is given. A clear window, in which it stays under 1 just above the plasmon, is looked for only where the plasmon lies under 5 eV.", "At 633 nm, by axis, ε is −19 + 17i along a, −28 + 11i along b and −12 + 47i along c. Depending on the polarisation, it reflects 76% along a, 88% along b and 71% along c, a contrast of 18 points by the unrounded values.", "The absorption of a small sphere of it in water has no strong, clear peak between 0.5 and 5 eV, but rises to 119 μm² per μm³ by 5 eV. The sphere's plasmon needs ε₁ near −3.5 and a small ε₂.", "From 1.19 eV to 1.55 eV, ε₁ is negative for one polarisation and positive for another. But to count as hyperbolic it has to be larger in size than ε₂ in both, and no such range is 0.05 eV wide. Within that stretch it comes nearest at 1.36 eV, where ε is −48 + 22i along a, −72 + 29i along b and 9.9 + 41i along c."]}, "run_times": {"this_property": ["r²SCAN single point with independent-particle optics (8 atoms, 405 k-points, 97 bands, k·p interpolation between the k-points): 1.8 min on 4 vCPUs (AMD EPYC)."]}}